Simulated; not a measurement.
{"formula": "HoSF", "space_group": "P4/nmm", "property": "band gap under pressure", "method": {"name": "r²SCAN, from cells of slightly less and more volume with the shape and atoms relaxed, at 0 K", "program": "our DFT code", "known_error": "In our tests of r²SCAN on nine mostly stiff crystals without moments, the gap's dE/d ln V was on average 1.0 eV from the measured one and its dE/dP 7 meV per GPa, though a soft crystal's error per GPa can be many times that; none of those tests used our PAW files with 4f in the core."}, "notes": ["With 4f held in the core, the band edges are those of the other electrons, and the real crystal may have a 4f level between them.", "The remaining notes are on the crystal's structure and ground state.", "Ho is calculated as trivalent, with its 4f electrons held in the core, so their moment and levels are left out. Its PAW file is pslibrary's, regenerated with an added f projector that was set by agreement with VASP.", "The gap in r²SCAN is typically 20 to 30% too narrow, by our tests."], "caution": "The crystal's structure or ground state is in some doubt; see the notes after the results.", "values": {"gap_slope_with_pressure_meV_per_GPa": -25.2, "gap_slope_with_log_volume_eV": 3.03, "least_direct_gap_slope_with_log_volume_eV": 3.03, "hydrostatic_bulk_modulus_GPa": 120}, "structure": {"origin_choice": 2, "cell": {"a": 3.743, "c": 6.776}, "sites": [["Ho", "2c", 0.25, 0.25, 0.226], ["S", "2c", 0.25, 0.25, 0.6453], ["F", "2a", 0.75, 0.25, 0]], "relaxed_in": "r²SCAN", "starting_structure": "a measured one from the Crystallography Open Database"}, "ground_state": {"method": "r²SCAN", "program": "our DFT code", "energy_above_hull_meV_per_atom": 0, "band_gap_eV": 1.72, "magnetic_order_without_4f_moments": "none"}, "notes_on_the_results": {"notes": ["With 2% less and more volume (steps of 0.02 in ln V), and the shape and atoms relaxed, the pressure changes by +2.51 and −2.30 GPa, which is a bulk modulus of 120 GPa. Each 1% of volume changes a by 0.32% and c by 0.37%.", "The r²SCAN gap changes by −62 meV when squeezed and by +59 meV when stretched, so dE/d ln V is 3.03 eV and dE/dP is −25.2 meV per GPa.", "The gap stays direct, so the least direct gap has nearly the same slope.", "The remaining notes are on the crystal's structure and ground state.", "Learned potentials relaxed some other structures of this formula and put them higher, and DFT didn't calculate them, so one may still be lower."]}, "run_times": {"this_property": ["Our DFT code, r²SCAN relaxation in a fixed cell, 5 runs (6 atoms, 384 k-points): from 10 s (1 step) to 14 s (3 steps) on 4 vCPUs (AMD EPYC), summing to 60 s.", "Our DFT code, r²SCAN single point with band energies, 3 runs (6 atoms, 100 k-points, bands at 43 k-points): 6 to 8 s each on 4 vCPUs (AMD EPYC), summing to 21 s.", "Together these used 5.4 vCPU-minutes."]}}